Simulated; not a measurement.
{"formula": "SrZnTeO5", "space_group": "C2/c", "property": "surface energy and band edges", "of": {"face": "(0 1 0)", "termination": "Zn (out of ZnO2), with 2 O (out of ZnO2) at 1.12 Å and Sr at 1.34 Å beneath it as cut"}, "method": {"name": "r²SCAN on a slab", "program": "dft"}, "notes": ["The cut isn't flat, but goes round some atoms.", "The cut breaks 13.0 Sr–O (2.52 to 2.68 Å) and 8.7 Zn–O (1.96 Å) bonds per nm², for the two new faces together.", "The slab is bare and stoichiometric. A learned potential (PET-OMat) chose its cut and starting positions, from which r²SCAN relaxed it.", "The values leave out spin–orbit coupling.", "The remaining notes are on the crystal's structure and ground state.", "The gap of an oxide of Zn, Cd, In or tetravalent Sn in r²SCAN is often half the real one."], "caution": "Some of these results are doubtful; see the notes after them.", "values": {"surface_energy_J_per_m2": null, "ionisation_energy_eV": null, "electron_affinity_eV": null}, "structure": {"cell": {"a": 6.773, "b": 9.397, "c": 7.418, "beta": 113.18}, "sites": [["Sr", "4e", 0, 0.334, 0.25], ["Zn", "4e", 0, 0.6911, 0.25], ["Te", "4a", 0, 0, 0], ["O", "4e", 0, 0.0655, 0.25], ["O", "8f", 0.094, 0.1902, 0.586], ["O", "8f", 0.206, 0.4464, 0.9222]], "relaxed_in": "r²SCAN", "starting_structure": "a calculated one from the Alexandria database", "slab": {"atoms": 48, "thickness_A": 14.1, "surface_cell": {"a": 6.77, "b": 7.42, "gamma": 113.2}}}, "ground_state": {"method": "r²SCAN", "program": "dft", "energy_above_hull_meV_per_atom": 5, "magnetic_order": "none"}, "notes_on_the_results": {"notes": ["More than 3.5 Å below the face, neighbouring atoms move 0.5 Å against each other as the slab relaxes, so it may no longer be a piece of this crystal. So its figures are unreliable, and none is given as a value."], "on_the_method": {"known_error": "None applies, since it gives no value."}}, "run_times": {"this_property": ["The learned potential PET-OMat, first guess at the structure, which DFT may not use (16 atoms): 6 s on 4 vCPUs (AMD EPYC).", "The learned potential PET-OMat, screening and relaxations of candidate slabs, 4 runs (at most 128 atoms): from 82 s (1 face) to 13 min (13 faces) on 16 vCPUs, summing to 21 min.", "r²SCAN relaxation in a fixed cell, 5 runs (cell with vacuum): from 23 s (32 atoms, 9 k-points, 4 steps) to 3.2 min (96 atoms, 6 k-points, 10 steps) on 16 vCPUs (Intel Xeon), summing to 6.1 min.", "r²SCAN single point, 8 runs: from 14 s (32 atoms, 32 k-points) to 84 s (96 atoms, 8 k-points, cell with vacuum) on 16 vCPUs (Intel Xeon), summing to 5.5 min.", "r²SCAN single point, 3 runs: from 23 s (16 atoms, 54 k-points) to 40 s (32 atoms, 6 k-points, cell with vacuum) on 4 vCPUs (Intel Xeon), summing to 93 s.", "r²SCAN single point with band energies, 2 runs (cell with vacuum): 45 s (48 atoms, 12 k-points, bands at 29 k-points) and 2.6 min (96 atoms, 8 k-points, bands at 22 k-points) on 16 vCPUs (Intel Xeon).", "r²SCAN single point with band energies, 2 runs (16 atoms, 45 k-points, bands at 1 k-point): 14 to 15 s each on 4 vCPUs (Intel Xeon).", "HSE06 single point with band energies (16 atoms, 45 k-points, bands at 3 k-points): 24 s on 16 vCPUs (Intel Xeon).", "HSE06 single point, 2 runs (6 k-points, cell with vacuum): 77 s (32 atoms) and 5.7 min (64 atoms) on 16 vCPUs (Intel Xeon).", "Together these used 12 vCPU-hours.", "These runs were for 3 cuts of its faces together."]}}